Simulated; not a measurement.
{"formula": "Pd2Pt3Cu4", "space_group": "C2/m", "property": "optical response and colour of a metal", "method": {"name": "r²SCAN", "program": "dft", "known_error": "In our tests on 21 metals, its reflectance near 633 nm missed the measured one by 4 percentage points in the median, but by 19 to 28 in copper, TiN and AuAl₂, and in an earlier test by 38 in VN."}, "notes": ["The spectrum is that of independent particles, without local fields or spin–orbit coupling. The free electrons' damping isn't calculated, but taken as 0.1 eV. The transitions between bands are smeared by 0.1 eV, and their lifetimes, which would smooth peaks and dips, are left out.", "A reflectance is a flat surface's at normal incidence, and the colour is that of its mirror reflection in daylight. They and ε are means over polarisations. The film is free-standing and has that mean ε, and the sunlight is AM1.5G. The sphere is far smaller than the wavelength, and a value for a range is a mean over photon energy.", "r²SCAN puts the filled d bands of Cu too high, so any transitions from them begin too low, in a true metal by some tenths of an eV.", "The lowest plasmon is taken as the first energy at which ε₁ rises through zero with an ε₂ under 2, or under 5 if that zero is sharp."], "values": {"unscreened_plasma_energy_of_free_electrons_eV": 4.16, "least_unscreened_plasma_energy_over_polarisations_eV": 3.66, "polarisation_of_plasmon_and_onset": "in the direction in which the crystal conducts best", "lowest_plasmon_eV": null, "interband_onset_eV": null, "reflectance_percent": {"450 nm": 60, "550 nm": 65, "633 nm": 68, "650 nm": 68}, "permittivity_at_633_nm": {"ε1": -13, "ε2": 22}, "interband_ε2": {"0.5 eV": 128, "0.75 eV": 71, "1 eV": 52, "1.25 eV": 43, "1.5 eV": 32, "2 eV": 21, "3 eV": 11, "5 eV": 5.0}, "plasmonic_quality_−ε1/ε2_at_633_nm": 0.59, "colour_CIELAB": {"L*": 85, "a*": 1, "b*": 4, "C*": 4}, "sunlight_absorbed_by_an_opaque_piece_percent": 30, "daylight_through_a_10_nm_film_percent": 22, "width_of_hyperbolic_range_eV": 0.0, "absorption_of_a_small_sphere_in_water_um2_per_um3": {"400 to 700 nm": 16, "700 to 1350 nm": 3.4}, "mean_interband_ε2_from_800_to_2500_nm": 59}, "structure": {"cell": {"a": 8.279, "b": 3.849, "c": 7.993, "beta": 105.52}, "sites": [["Pd", "4i", 0.3317, 0, 0.7835], ["Pt", "2a", 0, 0, 0], ["Pt", "4i", 0.3362, 0, 0.4401], ["Cu", "4i", 0.002, 0, 0.3332], ["Cu", "4i", 0.3342, 0, 0.1101]], "relaxed_in": "r²SCAN", "starting_structure": "a calculated one from the Alexandria database"}, "ground_state": {"method": "r²SCAN", "program": "dft", "energy_above_hull_meV_per_atom": 28, "magnetic_order": "none"}, "notes_on_the_results": {"notes": ["The free electrons' plasma energy is 4.16 eV (4.6 at 5° from c, 4.1 along b and 3.7 nearly perpendicular to the bc plane). The plasmon is given for light polarised in the direction in which the crystal conducts best. That polarisation's ε₁ first rises through zero at 7.37 eV, but with an ε₂ of 3.2 that is too damped to count as a plasmon. With such a loss a zero counts only if its width is under a fifth of its energy, and this one's width is 6.89 eV. That polarisation has no plasmon up to 24 eV.", "For light polarised in the direction in which the crystal conducts best, the ε₂ of the transitions between bands is already over 1 at 0.3 eV, the lowest energy that is looked at, so no onset is given.", "At 633 nm, depending on the polarisation, the reflectance runs from 65 to 71%, a contrast of 6 points.", "The absorption of a small sphere of it in water has no strong, clear peak between 0.5 and 5 eV, but rises to 92 μm² per μm³ by 5 eV. The sphere's plasmon needs ε₁ near −3.5 and a small ε₂.", "From 7.32 eV to 7.56 eV, ε₁ is negative for one polarisation and positive for another. But to count as hyperbolic it has to be larger in size than ε₂ in both, and no such range is 0.05 eV wide. Within that stretch it comes nearest at 7.46 eV, where ε is −0.14 + 3.2i at 45° from a and 0.13 + 3.2i at 29° from c."]}, "run_times": {"this_property": ["r²SCAN single point with independent-particle optics (9 atoms, 576 k-points, 144-point k-mesh for the optics, 148 bands, k·p interpolation between the k-points): 76 s on 16 vCPUs (AMD EPYC)."]}}